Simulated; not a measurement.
{"formula": "ZrCo3Al2", "space_group": "P4/mmm", "property": "relaxed structure and formation energy", "method": {"name": "r²SCAN", "program": "dft", "known_error": "On magnetic metals in our tests, it missed measured formation enthalpies by 0.08 eV per atom and volumes by 2% on average. Its competing phases and elements may have used any of our builds. Put on one zero, their energies agreed within 0.13 meV per atom in nine of ten, but about one magnetic run in fifty ended in another state."}, "notes": ["The hull is built from a list of measured and predicted phases of these elements, in the same method. Most of those were relaxed by a learned potential and then loosely by DFT, which in a few left the potential's cell as it was.", "In our tests the cohesive energies of 22 transition metals missed by 0.4 eV per atom on average, and a compound carries its elements' errors in proportion.", "The states at the Fermi level are averaged over about 0.1 eV.", "A label such as Co1 counts that element's sites, in the structure's order.", "The formation energy is relative to ω-Zr (lower in r²SCAN than its usual form), ferromagnetic fcc Co (lower in r²SCAN than its usual form) and fcc Al.", "Our list of phases has no other structure of this formula, so none was compared.", "r²SCAN puts the magnetic metals Cr, Fe and Co too low in energy beside many of their compounds, so one that has been made can seem unstable, most of all where that element is among its competing phases. In our tests, the formation energies of CoSb, Co₂P, Zr₂Co, HfCo₂, FeGe, FeSi and Cr₃Si lay about 0.1 to 0.2 eV per atom above measured ones, but those of Pt's alloys with Cr or Fe (CrPt₃, FePt, FePt₃ and Fe₃Pt) lay about as far below.", "r²SCAN can give a metal moments that are too large, or that the real one lacks, and can choose the wrong order."], "caution": "Some of these results are doubtful; see the notes after them.", "values": {"formation_energy_eV_per_atom": -0.382, "energy_above_hull_meV_per_atom": 139, "cohesive_energy_eV_per_atom": 4.89, "band_gap_eV": 0.0, "states_at_fermi_level_per_eV_per_atom": 0.38, "unenhanced_sommerfeld_coefficient_mJ_per_K2_per_mol_of_atoms": 0.89, "density_g_per_cm3": 6.77, "volume_Å3_per_atom": 13.17, "magnetic_order": "antiferromagnetic", "kind_of_order_is_decided_in_this_method": true, "net_moment_μB_per_formula_unit": 0.0, "dimensions_of_bonding": 3, "is_polar": false, "nearest_neighbours_Å": {"Co–Al": 2.51, "Zr–Co": 2.7}, "neighbours": {"Zr": "8 Co at 2.70 Å, 4 Zr at 2.95 Å and 2 Al at 3.13 Å", "Co1": "8 Al at 2.51 Å and 6 Co (2 at 2.81 and 4 at 2.95 Å)", "Co2": "4 Al at 2.52 Å, 4 Zr at 2.70 Å and 5 Co (1 at 2.81 and 4 at 2.95 Å)", "Al": "8 Co (4 at 2.51 and 4 at 2.52 Å), 5 Al (1 at 2.79 and 4 at 2.95 Å) and 1 Zr at 3.13 Å"}, "lowest_mixture_of_other_formulas": [{"formula": "Co2ZrAl", "space_group": "Fm-3m", "share_of_atoms": 0.667, "formation_energy_eV_per_atom": -0.513, "structure_is_from": "the Materials Project"}, {"formula": "CoAl", "space_group": "Pm-3m", "share_of_atoms": 0.333, "formation_energy_eV_per_atom": -0.537, "structure_is_from": "the Materials Project"}], "energy_above_that_mixture_meV_per_atom": 139}, "structure": {"cell": {"a": 2.955, "c": 9.05}, "sites": [["Zr", "1a", 0, 0, 0], ["Co", "1d", 0.5, 0.5, 0.5], ["Co", "2h", 0.5, 0.5, 0.1895], ["Al", "2g", 0, 0, 0.3458]], "relaxed_in": "r²SCAN", "before_relaxation": {"source": "a guess, made by putting other elements into a known structure and scaling its cell", "space_group": "P4/mmm", "cell": {"a": 2.84, "c": 9.598}, "sites": [["Zr", "1a", 0, 0, 0], ["Co", "1d", 0.5, 0.5, 0.5], ["Co", "2h", 0.5, 0.5, 0.1782], ["Al", "2g", 0, 0, 0.3392]]}}, "notes_on_the_results": {"notes": ["DFT reaches this structure both by itself and after a learned potential has taken the relaxation's first steps. No distortion of lower symmetry was looked for, except any that an order of spins or orbitals brings, so the crystal may be unstable against one.", "In its magnetic order, a distortion strains the crystal by up to 1.8%, which is averaged out in the structure that is given."]}, "run_times": {"relaxation_and_ground_state": ["The learned potential PET-OMat, first guess at the structure, which DFT may not use (6 atoms): 11 s on 4 vCPUs (AMD EPYC).", "r²SCAN single point, 19 runs: from 6 s (6 atoms, 392 k-points, light settings) to 23 s (12 atoms, 196 k-points, spin-polarised, light settings) on 4 vCPUs (AMD EPYC), summing to 4.8 min.", "r²SCAN single point, 4 runs (12 atoms, 576 k-points, spin-polarised): 13 to 19 s each on 16 vCPUs (AMD EPYC), summing to 63 s.", "r²SCAN relaxation, 5 runs (spin-polarised): from 11 s (6 atoms, 486 k-points, 7 steps) to 23 s (12 atoms, 224 k-points, 7 steps) on 16 vCPUs (AMD EPYC), summing to 89 s.", "r²SCAN relaxation, 2 runs (6 atoms, spin-polarised): 13 s (243 k-points, 4 steps) and 16 s (196 k-points, 8 steps) on 4 vCPUs (AMD EPYC).", "r²SCAN single point (12 atoms, 196 k-points, spin-polarised, light settings): 1.7 min on 4 vCPUs (AMD EPYC).", "r²SCAN single point with band energies (12 atoms, 576 k-points, bands at 251 k-points, spin-polarised): 29 s on 16 vCPUs (AMD EPYC).", "Together these used 77 vCPU-minutes."]}}